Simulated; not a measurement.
{"formula": "TaNb6V", "space_group": "Cmmm", "property": "relaxed structure and formation energy", "method": {"name": "r²SCAN", "program": "dft", "known_error": "On magnetic metals in our tests, it missed measured formation enthalpies by 0.08 eV per atom and volumes by 2% on average. Its competing phases and elements may have used any of our builds. Put on one zero, their energies agreed within 0.13 meV per atom in nine of ten, but about one magnetic run in fifty ended in another state."}, "notes": ["A learned potential took the relaxation's first steps, and DFT finished it. No distortion of lower symmetry was looked for, except any that an order of spins or orbitals brings, so the crystal may be unstable against one.", "The values with spin–orbit coupling rest on a further run, with no atom moved and the spins started along c. All the others leave it out.", "The hull is built from a list of measured and predicted phases of these elements, in the same method. Most of those were relaxed by a learned potential and then loosely by DFT, which in a few left the potential's cell as it was.", "In our tests the cohesive energies of 22 transition metals missed by 0.4 eV per atom on average, and a compound carries its elements' errors in proportion.", "The states at the Fermi level are averaged over about 0.1 eV.", "A label such as Nb1 counts that element's sites, in the structure's order.", "The formation energy is relative to bcc Ta, bcc Nb and bcc V.", "Our list of phases has no other structure of this formula, so none was compared.", "A non-collinear magnetic order, of which none was calculated, may be lower.", "r²SCAN can give a metal moments that are too large, or that the real one lacks, and can choose the wrong order."], "caution": "Some of these results are doubtful; see the notes after them.", "structure": {"cell": {"a": 6.552, "b": 9.314, "c": 4.622}, "sites": [["Ta", "2a", 0, 0, 0], ["Nb", "4e", 0.25, 0.25, 0], ["Nb", "4h", 0.2545, 0, 0.5], ["Nb", "4j", 0, 0.2501, 0.5], ["V", "2b", 0.5, 0, 0]], "relaxed_in": "r²SCAN", "before_relaxation": {"source": "a calculated one from the Alexandria database", "space_group": "Cmmm", "cell": {"a": 6.559, "b": 9.347, "c": 4.643}, "sites": [["Ta", "2a", 0, 0, 0], ["Nb", "4e", 0.25, 0.25, 0], ["Nb", "4h", 0.2576, 0, 0.5], ["Nb", "4j", 0, 0.2488, 0.5], ["V", "2b", 0.5, 0, 0]]}}, "values": {"formation_energy_eV_per_atom": 0.021, "energy_above_hull_meV_per_atom": 48, "cohesive_energy_eV_per_atom": 6.38, "band_gap_eV": 0.0, "states_at_fermi_level_per_eV_per_atom": 1.22, "unenhanced_sommerfeld_coefficient_mJ_per_K2_per_mol_of_atoms": 2.88, "density_g_per_cm3": 9.29, "volume_Å3_per_atom": 17.63, "magnetic_order": "antiferromagnetic", "kind_of_order_is_decided_in_this_method": true, "net_moment_μB_per_formula_unit": 0.0, "formation_energy_with_spin_orbit_eV_per_atom": 0.02, "band_gap_with_spin_orbit_eV": 0.0, "states_at_fermi_level_with_spin_orbit_per_eV_per_atom": 1.23, "dimensions_of_bonding": 3, "is_polar": false, "nearest_neighbours_Å": {"Nb–V": 2.82, "Nb–Nb": 2.83, "Ta–Nb": 2.85}, "neighbours": {"Ta": "12 Nb (8 at 2.85 and 4 at 3.28 Å) and 2 V at 3.28 Å", "Nb1": "10 Nb (4 at 2.83 and 6 at 3.28 Å), 2 Ta at 2.85 Å and 2 V at 2.85 Å", "Nb2": "2 V at 2.82 Å, 10 Nb (4 at 2.83 to 2.86 and 6 at 3.22 to 3.33 Å) and 2 Ta at 2.85 Å", "Nb3": "10 Nb (6 at 2.83, 2 at 2.86 and 2 at 3.28 Å), 2 V at 3.28 Å and 2 Ta at 3.28 Å", "V": "12 Nb (4 at 2.82, 4 at 2.85 and 4 at 3.28 Å) and 2 Ta at 3.28 Å"}, "lowest_mixture_of_other_formulas": [{"formula": "TaNb15", "space_group": "Cmmm", "share_of_atoms": 0.719, "formation_energy_eV_per_atom": -0.001, "structure_is_by_analogy": true}, {"formula": "TaV2", "space_group": "P6_3/mmc", "share_of_atoms": 0.188, "formation_energy_eV_per_atom": -0.136, "structure_is_by_analogy": true}, {"formula": "Ta3Nb13", "space_group": "Amm2", "share_of_atoms": 0.094, "formation_energy_eV_per_atom": -0.003, "structure_is_from": "Alexandria"}], "energy_above_that_mixture_meV_per_atom": 48}, "notes_on_the_results": {"notes": ["The TaV₂ in the mixture lies 15 meV per atom below a measured form, which is in space group Fd-3m (COD 1527465).", "In its magnetic order, a distortion shifts atoms by up to 0.01 Å, which is averaged out in the structure that is given."]}, "run_times": {"relaxation_and_ground_state": ["The learned potential PET-OMat, first guess at the structure, which DFT may not use (8 atoms): 10 s on 4 vCPUs (AMD EPYC).", "r²SCAN single point, 7 runs (8 atoms): from 9 s (288 k-points, light settings) to 22 s (384 k-points, spin-polarised, light settings) on 4 vCPUs, summing to 1.9 min.", "r²SCAN single point, 12 runs (spin-polarised): from 12 s (16 atoms, 144 k-points, light settings) to 83 s (32 atoms, 192 k-points) on 16 vCPUs (AMD EPYC), summing to 5.4 min.", "r²SCAN relaxation, 6 runs (spin-polarised): from 15 s (8 atoms, 256 k-points, 7 steps) to 2.6 min (32 atoms, 192 k-points, 5 steps) on 16 vCPUs (AMD EPYC), summing to 6.5 min.", "r²SCAN single point with band energies (32 atoms, 192 k-points, bands at 140 k-points, spin-polarised): 2.6 min on 16 vCPUs (AMD EPYC).", "r²SCAN single point with density of states (32 atoms, 50 k-points, 400-point k-mesh for the density of states, spin-polarised): 80 s on 16 vCPUs (AMD EPYC).", "r²SCAN+SOC single point with density of states (32 atoms, 50 k-points, 400-point k-mesh for the density of states): 5.7 min on 16 vCPUs (Intel Xeon).", "Together these used 5.9 vCPU-hours."]}}